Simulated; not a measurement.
{"formula": "Ca3VBr8", "space_group": "R-3m", "property": "magnetic ground state among collinear orders", "method": {"name": "r²SCAN+U+rVV10 (U = 1 eV on V)", "program": "dft", "known_error": "On oxides and halides with a U in our tests, it told rightly whether a magnet has a net moment or is an antiferromagnet in 158 of 184, missed measured ordered moments by 0.3 μB on average, and gave an order to 10 of 11 that really have none. Its competing phases and elements may have used any of our builds. Put on one zero, their energies agreed within 0.13 meV per atom in nine of ten, but about one magnetic run in fifty ended in another state."}, "notes": ["The moments are spins alone, and a site's is that within a sphere whose radius is about 0.4 of its atom's shortest bond.", "In our tests on five chlorides and bromides, the gap in r²SCAN with a U was up to 1.5 eV too narrow."], "caution": "Some of these results are doubtful; see the notes after them.", "structure": {"cell": {"a": 8.222, "c": 18.825}, "sites": [["Ca", "9d", 0.5, 0, 0.5], ["V", "3b", 0, 0, 0.5], ["Br", "6c", 0, 0, 0.2508], ["Br", "18h", 0.1557, 0.8443, 0.5814]], "relaxed_in": "r²SCAN+U+rVV10 (U = 1 eV on V)", "starting_structure": "a calculated one from the Alexandria database"}, "values": {"magnetic_order": "antiferromagnetic", "kind_of_order_is_decided_in_this_method": false, "net_moment_μB_per_formula_unit": 0.0, "site_moments_μB": {"V": [2.62, -2.62]}, "list_of_orders": [{"order": "the ground state's order (spins opposed in 2/3 of the V–V pairs at 7.87 Å)", "energy_meV_per_magnetic_atom": -0.5}, {"order": "spins opposed in 1/3 of the V–V pairs at 7.87 Å", "energy_meV_per_magnetic_atom": -0.4}, {"order": "spins opposed in all of the V–V pairs at 7.87 Å", "energy_meV_per_magnetic_atom": -0.3}, {"order": "parallel spins", "energy_meV_per_magnetic_atom": 0}]}, "ground_state": {"method": "r²SCAN+U+rVV10", "program": "dft", "energy_above_hull_meV_per_atom": 17}, "notes_on_the_results": {"notes": ["By their coarse meshes of k-points, the list's energies can be several meV off.", "The magnetic order is undecided, since the lowest states are too close to rank with confidence. One of them has a net moment of 3.0 μB per formula unit, and the values are for another. Spins are opposed in 2/3 of the V–V pairs at 7.87 Å and in 2/3 at 8.22 Å. The spins form alternating (012) layers, 5.7 Å apart. With its spins parallel, the net moment is 3.00 μB per formula unit, which counts the spin outside the spheres too. The spins lie 7.9 Å or more apart and hardly couple, so they would be paramagnetic at all but the lowest temperatures.", "This is the lowest state found from nine collinear starts. The list's distances and energies, per V, are from rougher runs with fewer k-points, on the structure relaxed from parallel spins. With the full k-points, and relaxed only where that promised a gain, this state lies 0.5 meV per V below parallel spins. Relaxing this order promised next to no gain, so its structure is the one to which the parallel start relaxed. The gap depends on the order: in r²SCAN+U+rVV10 and on the same k-points, another state, with a net moment of 3.0 μB per formula unit, has a gap that is 0.10 eV narrower. In the rougher runs, an opposed order at −0.3 meV per V has a gap in r²SCAN+U+rVV10 that is 0.17 eV wider than parallel spins'. The list leaves out the state without moments, which lies at +3070."]}}